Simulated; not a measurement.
{"property": "core-level binding energies and their shifts (XPS)", "surface": "hydroxylated anatase TiO₂(001), with 4.7 terminal OH per nm²", "species": "What this step leaves on the surface.", "step": "First ligand exchange, on hydroxylated anatase TiO₂(001), with 4.7 terminal OH per nm²: AlMe₂(OiPr) monomer binds at O–H and loses Me as CH₄", "equation": "O–H* + AlMe₂(OiPr) → O–AlMe(OiPr)* + CH₄", "notation": "A star marks what is bound to the surface. Me is methyl and OiPr is isopropoxo. AlMe₂(OiPr) arrives as a monomer. Such compounds can form dimers or chains, and the energies leave out what it takes to part those.", "molecules": ["AlMe₂(OiPr), isopropoxodimethylaluminium (DMAI)", "CH₄, methane"], "structure_from": "r²SCAN+rVV10 in our DFT code relaxed it, after a search with a learned potential. In that functional the step's energy is -3.57 eV, where a negative one is downhill. That doesn't show that the step occurs, and the product may have lower forms.", "series": ["Core levels after a step on several surfaces: AlMe₂(OiPr) monomer binds at X–H and loses Me as CH₄, changing the surface", "Core levels after a step on hydroxylated anatase TiO₂(001), with 4.7 terminal OH per nm²: a precursor of Al binds at O–H and loses Me as CH₄, changing the rest of the precursor"], "slab": "The slab was cut from the bulk crystal, with 4 trilayers, of which the lowest 2 are held. Split water has opened every third row of its Ti–O–Ti bridges, at places that were sought with the learned potential PET-MAD and ranked in r²SCAN+rVV10. Its back has the same ending, which is held too. Here its cell has 79 O, 36 Ti, 21 H, Al and 4 C in all, on 1.28 nm², which makes 0.78 of the added species per nm². The spacing of the opened rows is this cell's, and the slab leaves out the real clean face's reconstruction. One OH in six gives no hydrogen bond.", "definition": "A binding energy is the energy that takes one electron out of that atom's core shell, with the other electrons relaxed and the nuclei held, as in the main line of an X-ray photoelectron spectrum (XPS). It counts from the clean face's vacuum level, with the substrate's own lines held where they are on the clean face, as spectra are aligned in practice. A measured spectrum counts from the sample's Fermi level, and so lies several eV lower, so it's the distances between the lines here, the substrate's included, that compare with one. A shift is this line less the other, so that a positive one is a higher binding energy. Its initial-state part is the change in the depth of the shell's Kohn–Sham level without a hole, and its final-state part is the rest, which is negative where the hole is better screened. Satellites, multiplets and vibrations are left out.", "method": "Plane-wave PAW DFT in VASP 6.6.1, in r²SCAN, HSE06 and PBEsol, all on that one structure, with a cutoff of 450 eV, real-space projectors, Gaussian smearing of 0.05 eV, a shifted 2×2 mesh, and the Coulomb kernel cut off across the vacuum. The PAW files are O, Ti_sv, H, Al_GW and C. Each energy is the difference of two self-consistent total energies, with and without the hole (ΔSCF). The hole is spherical and has no spin, and the rest of the core is frozen. The runs have no spin. The electron leaves the slab. Our own classical correction turns the thin slab, with a hole in every cell, into a thick solid with one hole. It treats the hole as a charge in a layered dielectric (after Komsa and Pasquarello, Phys. Rev. Lett. 110, 095505, 2013), whose permittivity is the slab's own answer to a field in r²SCAN. With a hole the bands' fillings are held, with few or no empty bands, so VASP's warnings of too few bands and of their order are expected. The energy is minimised until a step gains under 3 meV, or for at most 16 steps (twice, if those still gain over 30), in PBEsol from the ground state's orbitals, and then in each other functional from the last one's. That aims at the state which grows out of the ground state, though where the hole pulls an empty level down, electrons can drift into it. HSE06 took one point of that mesh, plus r²SCAN's change from there to the whole mesh. Charges are Bader's, from critic2, and count the hole's own. They're only a rough guide to a shift, since a hole makes its atom's basin swell, and the border between two atoms of one element moves easily. So a species' gain of Bader electrons overstates what the hole draws from the slab, most of all where its atom is bonded to the surface. A bond here is a distance within about 0.4 Å of the sum of two covalent radii. For H that is 0.3 Å, so a line's fragment may be named without an H that bridges to the surface.", "scale": "The calculation gives only differences, so each functional is made to match one measured line of each element, which no shift depends on: Al 2p3/2 at 72.7 eV from the Fermi level in aluminium (as given by Preobrajenski et al., 2021), with HSE06 made to match r²SCAN on AlCl3 gas instead; O 1s at 539.9 eV in H2O gas (as given by Ozaki et al., 2016); C 1s at 290.84 eV in CH4 gas (as given by Wang and Chong, 2025); Ti 2p3/2 at 453.8 eV from the Fermi level in titanium (as given by the X-Ray Data Booklet), with HSE06 made to match r²SCAN on TiCl4 gas instead. ", "known_errors": "Our lab check was on OH, water and small molecules on oxides, half of them on TiO₂. r²SCAN missed 14 measured shifts between two lines of one element in one sample by 0.30 eV on average, or 11% of their mean size (HSE06 by 0.31 eV and PBEsol by 0.29 eV), and by 1.1 at most, and had the right sign in 14 of the 14 of 0.2 eV or more. It missed 4 distances between lines of unlike elements by 0.34 eV on average, or 0.16% (HSE06 by 0.26 eV and PBEsol by 0.53 eV), and by 0.5 at most. That met our own marks. It had no case like this one, with such a species on this sort of substrate, so these values' errors may be larger. The scale of Al and Ti is set in a metallic crystal, and carries over to other materials less well. On such scales r²SCAN's binding energies of gases were off from measurements by -0.1 to +0.1 eV for Sn, -1.2 to -0.3 eV for Ti, -1.1 to -0.3 eV for Cr, +0.3 to +0.4 eV for Fe and +0.2 to +0.9 eV for Co (at most 0.3%), and no other element was tested. A distance between such a line and another element's has that error too, and shifts between like compounds should be surer. On the molecules by which we chose the PAW files, r²SCAN's shifts differed on average from those of all-electron PySCF, whose whole core relaxes, by 0.15 eV for Al (6%; 6 molecules; 0.09 eV in the final-state part alone), 0.03 eV for O (2%; 8 molecules; 0.05 eV in the final-state part alone), 0.05 eV for C (1%; 10 molecules; 0.03 eV in the final-state part alone) and 0.09 eV for Ti (3%; 3 molecules; 0.10 eV in the final-state part alone). In tests on a few insulators and semiconductors, a line moved by 0.03 eV on average and 0.16 at most with the holes twice as far apart, at the same coverage (21 holes, in PBEsol); by 0.03 eV on average and 0.10 at most with a thicker slab (9 holes, in PBEsol); by 0.01 eV on average and 0.08 at most with a finer k-mesh (15 holes, in PBEsol); by 0.03 eV on average and 0.13 at most with a cutoff of 600 eV and exact projectors (9 holes, in r²SCAN). Between our thin slabs of one compound, the distance of the substrate's own lines from each other varies by up to about 0.4 eV (0.7 in SrTiO₃). No shift of a surface species from a free molecule was checked against measurements, and such a one also has the error of the face's vacuum level. The lines are for this coverage, and include the field of the species in the other cells. In three PBEsol tests outside metals, a quarter of the coverage moved a line by 0.14 to 0.37 eV, or 14 to 27% of the species' change to the vacuum level. A line also depends on its structure: bonds 0.02 Å shorter moved one molecule's Hf 4f by 0.22 eV.", "substrate": {"about": "Its own lines are of a hole on one atom near the clean slab's middle, which is only 5 Å under its outermost atoms, moved by their initial-state shifts to the mean of that element's atoms there.", "binding_energy_eV": {"Ti 2p3/2": {"r²SCAN": 463.5, "HSE06": 463.84, "PBEsol": 463.03}, "O 1s": {"r²SCAN": 535.65, "HSE06": 535.76, "PBEsol": 535.69}}, "standard_deviation_of_those_atoms'_levels_in_r²SCAN_eV": {"Ti": 0.06, "O": 0.12}, "electronic_permittivity_in_the_slab's_middle_in_r²SCAN": 5.7, "change_of_the_vacuum_level_from_the_clean_face's_in_r²SCAN_eV": -0.25}, "lines": [{"line": "Al 2p3/2", "atom": "Al1", "which_is": "Al in C4H10AlO, bonded to O and C, and to 2 O of the surface", "atoms_like_it_with_itself": 1, "bond_lengths_ang": {"O": [1.77], "C": [1.94], "surface O": [1.75, 1.83]}, "height_over_the_clean_face's_outermost_heavy_atom_ang": 1.0, "binding_energy_eV": {"r²SCAN": 78.75, "HSE06": 78.74, "PBEsol": 78.62}, "shifts": [{"from": "free AlMe2(OiPr)'s Al bonded to O and 2 C", "eV": {"r²SCAN": -0.69, "HSE06": -0.69, "PBEsol": -0.76}, "initial-state_part_in_r²SCAN_eV": 0.59, "final-state_part_in_r²SCAN_eV": -1.28}], "in_r²SCAN": {"bader_charge_without_and_with_the_hole_e": [2.42, 2.77], "species'_gain_of_bader_electrons_with_the_hole": 0.27, "correction_for_the_hole's_images_already_included_eV": 2.78}}, {"line": "O 1s", "atom": "O2", "which_is": "O in C4H10AlO, bonded to C and Al", "atoms_like_it_with_itself": 1, "bond_lengths_ang": {"C": [1.45], "Al": [1.77]}, "hydrogen_bonds": ["accepted from O, 1.33 Å from the H"], "height_over_the_clean_face's_outermost_heavy_atom_ang": 1.3, "binding_energy_eV": {"r²SCAN": 536.91, "HSE06": 536.89, "PBEsol": 537.0}, "shifts": [{"from": "the substrate's own line", "eV": {"r²SCAN": 1.26, "HSE06": 1.13, "PBEsol": 1.32}, "initial-state_part_in_r²SCAN_eV": -0.39, "final-state_part_in_r²SCAN_eV": 1.65}, {"from": "free AlMe2(OiPr)'s O bonded to C and Al", "eV": {"r²SCAN": 0.11, "HSE06": 0.14, "PBEsol": 0.08}, "initial-state_part_in_r²SCAN_eV": 1.3, "final-state_part_in_r²SCAN_eV": -1.19}], "in_r²SCAN": {"bader_charge_without_and_with_the_hole_e": [-1.34, -0.77], "species'_gain_of_bader_electrons_with_the_hole": 0.17, "correction_for_the_hole's_images_already_included_eV": 2.89}}, {"line": "C 1s", "atom": "C3", "which_is": "C in C4H10AlO, bonded to H, O and 2 C", "atoms_like_it_with_itself": 1, "bond_lengths_ang": {"H": [1.1], "O": [1.45], "C": [1.52, 1.52]}, "height_over_the_clean_face's_outermost_heavy_atom_ang": 2.6, "binding_energy_eV": {"r²SCAN": 291.66, "HSE06": 291.73, "PBEsol": 291.67}, "shifts": [{"from": "free AlMe2(OiPr)'s C bonded to H, O and 2 C", "eV": {"r²SCAN": -0.24, "HSE06": -0.21, "PBEsol": -0.27}, "initial-state_part_in_r²SCAN_eV": 0.72, "final-state_part_in_r²SCAN_eV": -0.96}], "in_r²SCAN": {"bader_charge_without_and_with_the_hole_e": [0.48, -0.58], "species'_gain_of_bader_electrons_with_the_hole": 0.1, "correction_for_the_hole's_images_already_included_eV": 3.04}}, {"line": "C 1s", "atom": "C4", "which_is": "C in C4H10AlO, bonded to 3 H and Al", "atoms_like_it_with_itself": 1, "bond_lengths_ang": {"H": [1.09, 1.09, 1.09], "Al": [1.94]}, "height_over_the_clean_face's_outermost_heavy_atom_ang": 2.6, "binding_energy_eV": {"r²SCAN": 288.61, "HSE06": 288.67, "PBEsol": 288.71}, "shifts": [{"from": "free AlMe2(OiPr)'s C bonded to 3 H and Al", "eV": {"r²SCAN": -0.96, "HSE06": -0.94, "PBEsol": -0.96}, "initial-state_part_in_r²SCAN_eV": 0.03, "final-state_part_in_r²SCAN_eV": -0.99}], "in_r²SCAN": {"bader_charge_without_and_with_the_hole_e": [-0.67, -1.36], "species'_gain_of_bader_electrons_with_the_hole": 0.11, "correction_for_the_hole's_images_already_included_eV": 3.03}}, {"line": "C 1s", "atom": "C5", "which_is": "C in C4H10AlO, bonded to 3 H and C", "atoms_like_it_with_itself": 2, "bond_lengths_ang": {"H": [1.09, 1.09, 1.09], "C": [1.52]}, "height_over_the_clean_face's_outermost_heavy_atom_ang": 3.1, "binding_energy_eV": {"r²SCAN": 289.94, "HSE06": 289.97, "PBEsol": 289.93}, "shifts": [{"from": "free AlMe2(OiPr)'s C bonded to 3 H and C", "eV": {"r²SCAN": -0.35, "HSE06": -0.33, "PBEsol": -0.39}, "initial-state_part_in_r²SCAN_eV": 0.52, "final-state_part_in_r²SCAN_eV": -0.87}], "in_r²SCAN": {"bader_charge_without_and_with_the_hole_e": [0.04, -1.1], "species'_gain_of_bader_electrons_with_the_hole": 0.07, "correction_for_the_hole's_images_already_included_eV": 3.13}}, {"line": "O 1s", "atom": "O6", "which_is": "surface O bonded to H and Ti, and to Al of the species", "atoms_like_it_with_itself": 1, "bond_lengths_ang": {"H": [1.0], "Ti": [1.93], "species Al": [1.83]}, "hydrogen_bonds": ["donated to O, 1.75 Å from the H"], "height_over_the_clean_face's_outermost_heavy_atom_ang": -0.1, "binding_energy_eV": {"r²SCAN": 537.53, "HSE06": 537.59, "PBEsol": 537.46}, "shifts": [{"from": "the substrate's own line", "eV": {"r²SCAN": 1.88, "HSE06": 1.84, "PBEsol": 1.78}, "initial-state_part_in_r²SCAN_eV": 0.47, "final-state_part_in_r²SCAN_eV": 1.41}], "in_r²SCAN": {"bader_charge_without_and_with_the_hole_e": [-1.41, -0.89], "correction_for_the_hole's_images_already_included_eV": 2.57}}, {"line": "O 1s", "atom": "O7", "which_is": "surface O bonded to Ti, and to Al of the species", "atoms_like_it_with_itself": 1, "bond_lengths_ang": {"Ti": [1.73], "species Al": [1.75]}, "height_over_the_clean_face's_outermost_heavy_atom_ang": -0.1, "binding_energy_eV": {"r²SCAN": 535.52, "HSE06": 535.54, "PBEsol": 535.58}, "shifts": [{"from": "the substrate's own line", "eV": {"r²SCAN": -0.13, "HSE06": -0.22, "PBEsol": -0.11}, "initial-state_part_in_r²SCAN_eV": -0.79, "final-state_part_in_r²SCAN_eV": 0.66}], "in_r²SCAN": {"bader_charge_without_and_with_the_hole_e": [-1.25, -0.76], "correction_for_the_hole's_images_already_included_eV": 2.53}}], "agreement_of_the_functionals": {"shifts_whose_sign_they_agree_on": 7, "shifts_whose_sign_they_disagree_on": 0, "other_shifts_within_0.1_eV_of_zero_in_one_or_more": 1, "their_mean_span": "0.08 eV, or 12% of the shifts' mean size"}, "clean_face's_top_atoms'_binding_energies_in_r²SCAN_eV": ["O bonded to H and Ti, 0.1 Å deep: 536.17", "O bonded to H and Ti, 0.1 Å deep: 536.97", "O bonded to 2 Ti, 0.9 Å deep: 535.73", "O bonded to 3 Ti, 1.9 Å deep: 535.79", "O bonded to 3 Ti, 3.5 Å deep: 535.63"], "structure": {"about": "In Å, with z along the outward normal. The atoms with lines are numbered, and the rest of the species and the slab's nearest atoms follow.", "cell_ang": [[11.325, 0.0, 0.0], [0.0, 11.325, 0.0], [0.0, 0.0, 26.0]], "atoms": ["Al1 0.00 0.00 0.00", "O2 1.60 -0.70 0.32", "C3 1.86 -1.45 1.53", "C4 -1.15 0.25 1.54", "C5 3.22 -1.07 2.07", "O6 -0.75 -1.22 -1.14", "O7 0.09 1.35 -1.11", "H -2.10 0.69 1.23", "H -0.72 0.92 2.29", "H -1.39 -0.69 2.06", "C 1.73 -2.94 1.23", "H 3.40 -1.57 3.02", "H 3.29 0.00 2.21", "H 4.01 -1.38 1.37", "H 1.09 -1.16 2.25", "H 0.73 -3.17 0.85", "H 2.47 -3.25 0.49", "H 1.90 -3.52 2.14", "H -1.75 -1.19 -1.12", "H 2.61 -0.92 -0.52", "Ti -0.08 2.37 -2.50", "Ti -0.16 -2.30 -2.62", "O 3.50 -1.07 -1.16", "O -2.02 -2.28 -3.12", "O 1.81 2.26 -3.01", "O 3.61 -3.88 -1.92", "O -3.49 -1.14 -1.22", "O -2.01 2.11 -2.94", "O -0.15 4.11 -1.94", "H 3.83 0.42 -1.14", "O -0.07 -3.93 -1.95", "H -3.79 -0.18 -1.14", "O 1.69 -1.95 -2.97", "O -4.26 1.30 -1.19", "Ti 3.63 -2.19 -2.53", "O -0.11 1.93 -4.50", "O 3.97 1.42 -1.16", "O -0.14 -1.88 -4.57"]}, "run_times": ["the ground state of a slab in VASP, in PBEsol and then r²SCAN, with its answer to a field (141 atoms): 1,393 s on 16 vCPUs (Intel Xeon).", "the ground state of a slab in VASP, in PBEsol and then r²SCAN and then HSE06 (141 atoms): 5,534 s on 16 vCPUs (Intel Xeon).", "a core hole of a slab in VASP, in PBEsol and then r²SCAN, 7 runs (141 atoms): 823 to 1,783 s each on 16 vCPUs (AMD EPYC, Intel Xeon).", "a core hole of a slab in VASP, in PBEsol and then r²SCAN and then HSE06, 7 runs (141 atoms): 1,953 to 4,035 s each on 16 vCPUs (AMD EPYC, Intel Xeon)."]}